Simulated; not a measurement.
{"formula": "Ti5S8", "space_group": "C2/m", "property": "shifts of the vibrations at Γ with pressure", "method": {"name": "harmonic modes at Γ, from force constants by displacements in r²SCAN, in cells with 2% less and more volume, with the shape and atoms relaxed, in the same magnetic order", "program": "The DFT code, with our own scripts for the modes and their slopes", "known_error": "In our only test on a metal, Sb, the slope was nearly twice the measured one, while in 14 insulators without moments, half of 62 measured slopes, all under 10 cm⁻¹ per GPa, were met within 0.4."}, "notes": ["A Grüneisen parameter is −d ln ν/d ln V, and a slope is that times the frequency over the bulk modulus, both at zero pressure and 0 K.", "In our tests, two codes' Grüneisen parameters differed by up to 0.15 for lines above 170 cm⁻¹, and mostly by up to 0.4 for those from 90 to 150, and none under 90 was compared. For a line near 90 cm⁻¹ that pressure softens fast, they were −5.9 and −4.4.", "In our tests on 20 non-magnetic metals in r²SCAN, 1.5 times the k-points along each axis changed the highest line's Grüneisen parameter by 3% or less in 18, and by 10 and 14% in the other two.", "The cell's angles change too, so the axes' changes needn't add up to the volume's.", "The k-points can move a metal's low modes far: in our tests a denser mesh raised one by half in one metal, and made a large imaginary one real in another."], "caution": "Some of these results are doubtful; see the notes after them.", "values": {"highest_mode_slope_cm-1_per_GPa": 4.9, "highest_mode_gruneisen_parameter": 0.87, "least_gruneisen_parameter_of_modes_from_50_cm-1": 0.7, "modes": [{"frequency_cm-1": 146, "symmetry": "Bg", "allowed_in": "Raman", "gruneisen_parameter": 0.7, "slope_cm-1_per_GPa": 1.4, "kinetic_energy_and_motion": "Ti 60%, S 40%"}, {"frequency_cm-1": 150, "symmetry": "Au", "allowed_in": "infrared", "gruneisen_parameter": 1.3, "slope_cm-1_per_GPa": 2.8, "kinetic_energy_and_motion": "Ti 70%, S 30%"}, {"frequency_cm-1": 152, "symmetry": "Ag", "allowed_in": "Raman", "gruneisen_parameter": 0.9, "slope_cm-1_per_GPa": 1.9, "kinetic_energy_and_motion": "Ti 57%, S 43%"}, {"frequency_cm-1": 156, "symmetry": "Bu", "allowed_in": "infrared", "gruneisen_parameter": 1.4, "slope_cm-1_per_GPa": 3.0, "kinetic_energy_and_motion": "Ti 63%, S 37%"}, {"frequency_cm-1": 158, "symmetry": "Bg", "allowed_in": "Raman", "gruneisen_parameter": 1.2, "slope_cm-1_per_GPa": 2.6, "kinetic_energy_and_motion": "Ti 78%, S 22%"}, {"frequency_cm-1": 171, "symmetry": "Bu", "allowed_in": "infrared", "gruneisen_parameter": 2.49, "slope_cm-1_per_GPa": 5.9, "kinetic_energy_and_motion": "Ti 83%, S 17%"}, {"frequency_cm-1": 176, "symmetry": "Ag", "allowed_in": "Raman", "gruneisen_parameter": 1.45, "slope_cm-1_per_GPa": 3.5, "kinetic_energy_and_motion": "Ti 72%, S 28%"}, {"frequency_cm-1": 177, "symmetry": "Bg", "allowed_in": "Raman", "gruneisen_parameter": 1.19, "slope_cm-1_per_GPa": 2.9, "kinetic_energy_and_motion": "Ti 65%, S 35%"}, {"frequency_cm-1": 199, "symmetry": "Bu", "allowed_in": "infrared", "gruneisen_parameter": 2.18, "slope_cm-1_per_GPa": 6.0, "kinetic_energy_and_motion": "Ti 77%, S 23%"}, {"frequency_cm-1": 201, "symmetry": "Ag", "allowed_in": "Raman", "gruneisen_parameter": 1.39, "slope_cm-1_per_GPa": 3.9, "kinetic_energy_and_motion": "Ti 70%, S 30%"}, {"frequency_cm-1": 205, "symmetry": "Au", "allowed_in": "infrared", "gruneisen_parameter": 1.29, "slope_cm-1_per_GPa": 3.6, "kinetic_energy_and_motion": "Ti 84%, S 16%"}, {"frequency_cm-1": 205, "symmetry": "Bu", "allowed_in": "infrared", "gruneisen_parameter": 1.35, "slope_cm-1_per_GPa": 3.8, "kinetic_energy_and_motion": "Ti 64%, S 36%"}, {"frequency_cm-1": 231, "symmetry": "Au", "allowed_in": "infrared", "gruneisen_parameter": 1.64, "slope_cm-1_per_GPa": 5.2, "kinetic_energy_and_motion": "S 84%, Ti 16%"}, {"frequency_cm-1": 233, "symmetry": "Bg", "allowed_in": "Raman", "gruneisen_parameter": 1.62, "slope_cm-1_per_GPa": 5.2, "kinetic_energy_and_motion": "S 86%"}, {"frequency_cm-1": 245, "symmetry": "Au", "allowed_in": "infrared", "gruneisen_parameter": 1.5, "slope_cm-1_per_GPa": 5.1, "kinetic_energy_and_motion": "S 79%, Ti 21%"}, {"frequency_cm-1": 247, "symmetry": "Ag", "allowed_in": "Raman", "gruneisen_parameter": 0.7, "slope_cm-1_per_GPa": 2.4, "kinetic_energy_and_motion": "S 89%"}, {"frequency_cm-1": 250, "symmetry": "Bg", "allowed_in": "Raman", "gruneisen_parameter": 1.0, "slope_cm-1_per_GPa": 3.5, "kinetic_energy_and_motion": "S 90%"}, {"frequency_cm-1": 253, "symmetry": "Bu", "allowed_in": "infrared", "gruneisen_parameter": 1.68, "slope_cm-1_per_GPa": 5.8, "kinetic_energy_and_motion": "S 75%, Ti 25%"}, {"frequency_cm-1": 271, "symmetry": "Ag", "allowed_in": "Raman", "gruneisen_parameter": 0.85, "slope_cm-1_per_GPa": 3.2, "kinetic_energy_and_motion": "S 87%"}, {"frequency_cm-1": 281, "symmetry": "Bu", "allowed_in": "infrared", "gruneisen_parameter": 1.15, "slope_cm-1_per_GPa": 4.5, "kinetic_energy_and_motion": "S 74%, Ti 26%"}, {"frequency_cm-1": 283, "symmetry": "Au", "allowed_in": "infrared", "gruneisen_parameter": 0.78, "slope_cm-1_per_GPa": 3.0, "kinetic_energy_and_motion": "S 74%, Ti 26%"}, {"frequency_cm-1": 296, "symmetry": "Bg", "allowed_in": "Raman", "gruneisen_parameter": 1.0, "slope_cm-1_per_GPa": 4.1, "kinetic_energy_and_motion": "S 82%, Ti 18%; stretches Ti–S"}, {"frequency_cm-1": 298, "symmetry": "Au", "allowed_in": "infrared", "gruneisen_parameter": 0.98, "slope_cm-1_per_GPa": 4.1, "kinetic_energy_and_motion": "S 80%, Ti 20%; stretches Ti–S"}, {"frequency_cm-1": 299, "symmetry": "Bu", "allowed_in": "infrared", "gruneisen_parameter": 0.95, "slope_cm-1_per_GPa": 3.9, "kinetic_energy_and_motion": "S 81%, Ti 19%; stretches Ti–S"}, {"frequency_cm-1": 299, "symmetry": "Ag", "allowed_in": "Raman", "gruneisen_parameter": 1.28, "slope_cm-1_per_GPa": 5.3, "kinetic_energy_and_motion": "S 83%, Ti 17%; stretches Ti–S"}, {"frequency_cm-1": 302, "symmetry": "Bg", "allowed_in": "Raman", "gruneisen_parameter": 0.85, "slope_cm-1_per_GPa": 3.5, "kinetic_energy_and_motion": "S 85%; stretches Ti–S"}, {"frequency_cm-1": 313, "symmetry": "Ag", "allowed_in": "Raman", "gruneisen_parameter": 1.18, "slope_cm-1_per_GPa": 5.1, "kinetic_energy_and_motion": "S 84%, Ti 16%; stretches Ti–S"}, {"frequency_cm-1": 319, "symmetry": "Bu", "allowed_in": "infrared", "gruneisen_parameter": 1.9, "slope_cm-1_per_GPa": 8.4, "kinetic_energy_and_motion": "S 71%, Ti 29%; stretches Ti–S"}, {"frequency_cm-1": 322, "symmetry": "Ag", "allowed_in": "Raman", "gruneisen_parameter": 0.87, "slope_cm-1_per_GPa": 3.9, "kinetic_energy_and_motion": "S 97%"}, {"frequency_cm-1": 336, "symmetry": "Bg", "allowed_in": "Raman", "gruneisen_parameter": 1.38, "slope_cm-1_per_GPa": 6.4, "kinetic_energy_and_motion": "S 60%, Ti 40%; stretches Ti–S"}, {"frequency_cm-1": 341, "symmetry": "Au", "allowed_in": "infrared", "gruneisen_parameter": 1.93, "slope_cm-1_per_GPa": 9.1, "kinetic_energy_and_motion": "S 85%; stretches Ti–S"}, {"frequency_cm-1": 348, "symmetry": "Bu", "allowed_in": "infrared", "gruneisen_parameter": 1.55, "slope_cm-1_per_GPa": 7.4, "kinetic_energy_and_motion": "S 74%, Ti 26%; stretches Ti–S"}, {"frequency_cm-1": 357, "symmetry": "Bu", "allowed_in": "infrared", "gruneisen_parameter": 0.75, "slope_cm-1_per_GPa": 3.7, "kinetic_energy_and_motion": "S 63%, Ti 37%; stretches Ti–S"}, {"frequency_cm-1": 364, "symmetry": "Ag", "allowed_in": "Raman", "gruneisen_parameter": 1.36, "slope_cm-1_per_GPa": 6.8, "kinetic_energy_and_motion": "S 84%, Ti 16%; stretches Ti–S"}, {"frequency_cm-1": 376, "symmetry": "Ag", "allowed_in": "Raman", "gruneisen_parameter": 0.79, "slope_cm-1_per_GPa": 4.1, "kinetic_energy_and_motion": "S 75%, Ti 25%; stretches Ti–S"}, {"frequency_cm-1": 403, "symmetry": "Bu", "allowed_in": "infrared", "gruneisen_parameter": 0.87, "slope_cm-1_per_GPa": 4.9, "kinetic_energy_and_motion": "Ti 54%, S 46%; stretches Ti–S"}], "bulk_modulus_GPa": 72, "percent_change_of_axes_for_1_percent_of_volume": {"a": 0.37, "b": 0.32, "c": 0.32}}, "structure": {"cell": {"a": 11.538, "b": 6.882, "c": 8.232, "beta": 133.81}, "sites": [["Ti", "2a", 0, 0, 0], ["Ti", "4h", 0, 0.2644, 0.5], ["Ti", "4i", 0.2559, 0, 0.0108], ["S", "4i", 0.0352, 0, 0.3304], ["S", "4i", 0.4587, 0, 0.6671], ["S", "8j", 0.2082, 0.2491, 0.1697]], "relaxed_in": "r²SCAN", "starting_structure": "a calculated one from the Materials Project"}, "ground_state": {"method": "r²SCAN", "program": "dft", "energy_above_hull_meV_per_atom": 2, "magnetic_order": "antiferromagnetic", "kind_of_order_is_decided_in_this_method": false}, "notes_on_the_results": {"notes": ["If it's really a metal, free electrons largely hide the infrared lines.", "A separate calculation of its harmonic spectrum, by frozen waves, found no imaginary mode at its own wavevectors.", "The remaining notes are on the crystal's structure and ground state.", "Learned potentials relaxed some other structures of this formula and put them higher, and DFT didn't calculate them, so one may still be lower.", "The magnetic order is undecided, since the lowest states are too close to rank with confidence. Only some starts reach its moments, and DFT often gives such a metal moments that the real one lacks, so this one's may not be real."]}, "run_times": {"this_property": ["r²SCAN relaxation in a fixed cell, 7 runs (26 atoms, 180 k-points, spin-polarised): from 89 s (3 steps) to 3.1 min (4 steps) on 16 vCPUs (AMD EPYC), summing to 15 min.", "r²SCAN finite-difference Γ-point phonons with their ground state, 3 runs (26 atoms, 180 k-points, spin-polarised): 59 min to 7.4 h each on 16 vCPUs, summing to 11 h.", "Together these used 179 vCPU-hours."]}}